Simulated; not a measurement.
{"film": "Ru", "face": "Ru(0001)", "precursor": "Ru(Me-amd)2(CO)2", "co_reactants": ["HI", "H2"], "abbreviations": {"HMe-amd": "N,N'-dimethylacetamidine, C4H10N2", "Me-amd": "N,N'-dimethylacetamidinate, C4H9N2"}, "about": "A calculated cycle of thermal atomic layer deposition (ALD), in growth on one face of the film itself, so it says nothing of nucleation on another material. Its values are calculated, and use a measurement only where they say so. The precursor and the process may never have been tried, and volatility wasn't calculated. * marks an adsorbed species, (g) a gas and (s) a solid. Formulas show which atoms are joined, and no multiple bonds.", "caveat": "In rev-vdW-DF2's tests of this slab with Cl, CO and an adatom, a finer k-mesh than the energies' moved an energy of adsorption by up to 0.01 eV (0.5%), a wider cell (where the site was the same) by 0.01 eV (0.6%), and more held layers by 0.07 eV (3.3%), where the percentages are of those energies' mean size.", "series": ["Thermal ALD on Ru(0001) with HI and then H2, in which the metal's precursor changes", "Thermal ALD on Ru(0001) from Ru(Me-amd)2(CO)2, in which the co-reactant changes", "Thermal ALD from Ru(Me-amd)2(CO)2 and HI and then H2, in which the film or its face changes"], "conditions": "Ru(Me-amd)2(CO)2 at 10 Pa for 2 s, then HI at 100 Pa for 10 s, then H2 at 100 Pa for 10 s, each followed by 5 s in vacuum.", "method": {"slab": "The slab was cut from the crystal at rev-vdW-DF2's lattice (a = 2.711, c = 4.276 Å), and is 6.4 Å thick, with its lowest 50% of atoms held.", "dft": "Plane-wave PAW DFT in our DFT code. Each adsorbed fragment and each step was calculated alone on a slab about 11 to 14 Å wide. Learned potentials proposed poses and paths, and rev-vdW-DF2 gave the structures and the adsorbates' harmonic vibrations. r²SCAN+rVV10, optB88-vdW and RPBE are single points on those. optB88-vdW is close kin to rev-vdW-DF2, so their agreement shows little. RPBE has no dispersion, and can leave a molecule unbound on those structures, which acts as a false barrier to its landing, so its kinetics means little for bulky precursors.", "network": "The steps were listed by rule: the loss of each ligand, the scissions of small fragments, chosen transfers of H and of ligands, and the ways to volatile products. A step outside that list may be faster. A metal complex or silane that any of our cycles doses is taken only in the pose in which it lands, even where a step makes it on the face. Some have a form that is lower by 0.2 to about 2 eV, so such a step can be far too slow. A larger ligand breaks down only by the one or two routes that a rough search with the learned potential PET-MAD found easiest, and takes H in one order. That choice matters: for one Ru precursor, adding other cycles' carbon fragments cut the growth 7 to 600 times, and the precursor's own deposition thousands of times.", "rates": "Harmonic transition-state theory, on the adsorbates' own modes less a saddle's lowest, with those under 50 cm⁻¹ raised to that, and ideal gases with their full entropy. There's no tunnelling, and equivalent paths count once. Diffusion and a molecule's landing in its adsorbed state are assumed to have no barrier. An atom joins or leaves a solid, with no barrier, as a bare adatom. On a flat face a lone one usually lies well above the solid, so the last ligand may leave more easily at a real step or island. A metal atom can also do so with one of the face's O, as at a kink, and in a further run with one halogen. Either can give etching, which may or may not be real. Where DFT's layers of a compound film's own elements, or of Al or Zn, gather into islands, atoms also pass straight between those and the solids, which can speed etching as well as growth, though a step's values are a lone adatom's. Other atoms first have to leave theirs.", "simulation": "Our own mean-field rate equations, with 15 sites a nm² and nothing fitted to measurements, ran from the clean face for up to 100 cycles. Residues can go on building up for thousands, so even a growth that isn't marked as still changing may later fall, or stop. By-products never return, one with a metal, Si or B but no C or H leaves no faster than its vapour pressure in that functional allows (where it isn't also a reactant, and the calculated solids and 100 Pa of O2 can make it up; RPBE's is often many powers of ten above the others', and can give false etching), and the face keeps its structure. In a cycle, residues stay on top and block the face, and a solid that their chemical potentials favour is only noted. The precursor was also run by itself, on the steps that all its cycles on this face share, and once more with its metal's carbides, nitrides, oxides and phosphides free to grow and one atomic layer of the film within reach. Any carbon of its own can also become graphite, with no barrier, in a third such run, and in no other. In those three its own O, and its N except on a nitride, are crowded as its other fragments are. No other solid has a surface of its own, so the model can miss the growth of an oxide that ends a real window. The cycles ended sooner only where they repeated exactly, or were very slow to integrate. Any others are marked as still changing if their deposit varied by over 5% plus 0.005 atoms a nm² in the last 30, unless they swing. A swing's mean can depend on the time steps. Bare foreign adatoms that are under 1e-20 a site name no solid, unless the face also holds islands of them, or bare carbon chains.", "crowding": "A fragment's binding weakens as in DFT's layers of it, or of one with the same two or more atoms other than H, and steeply beyond the densest, which a small cell can make too sharp for a large ligand. Any other, and NH3, is raised by the layer's spreading pressure times its van der Waals footprint, and if it's volatile by at most its binding. Any attraction in DFT's layers is left out, unless single atoms gather into islands. A gas with a calculated vapour pressure counts as volatile above 1e-4 Pa, a sharp switch that can itself start or stop the growth. Only this cycle's own layers lend their curves, so another cycle on this face may crowd the same fragment differently. A molecule that may lie on top of the layer takes almost no room, so one that evaporates slowly can pile up past a layer. A metal complex's saddle is raised as its reactants are, and any other by the mean of its two sides. There are no hydrogen bonds between unlike species, so NH3 and H2O are hindered too much. In 5678 of our rev-vdW-DF2 calculations of a fragment or a saddle in a layer of another, made after this rule was chosen, the mean rise was 0.52 eV, and 0.80 eV by this rule, whose mean error was 0.50 eV (77% of the rises' mean size). 40% of those layers were of O, CO, Cl or F, and 75% on pure metals. A full layer can jam, since a step's products need their whole size in it, which can give a false lack of growth. Growth can be very sensitive to those sizes: making one residue 7% smaller cut one cycle's a hundredfold, and giving fragments that differ only in H their own sizes, in place of one, moved some onsets by over 200 K, in several functionals alike. The model also assumes that H crowds only H, that bare metal atoms crowd only each other, that a co-reactant's own O, N, halogen, Si, B, Al or Zn species crowd only each other (but for O beside a halide or oxide precursor), and that all the rest crowd each other. In DFT's layers those groups do crowd each other. The assumption stands in for a real layer's defects and for reactions on top of it, so the groups' amounts can add up to more than a real face holds. One further run has a single group. Where a layer was calculated in two cells, and its lone fragment binds more strongly in the wider one than in the narrower, that gain counts as part of the crowding here, also for the fragments that take its curve, and so isn't in the printed steps."}, "checks_against_measurements": ["This model missed our pass mark against published processes (70% of each outcome right, and temperatures within 50 K, better than guessing their median and 75% in order). So did an earlier version, whose cases guided its changes. It ran at its own doses, on flat faces, and is fitted to no case, but wasn't built blind to any. Growth counted, self-limited or not, at any temperature that the paper tried, unless one foreign solid stayed favoured. The figures are rev-vdW-DF2's. Its new cases are too few for a pass. Of 6 processes that grew the metal, it grew it in 3, but all of those are just old cases with one more dose. In 6 that grew an oxide or a nitride, it grew no metal, but nothing else either. For 7 precursors, its temperatures of decomposition were a mean 219 K from the published ones (42% of the absolute temperature; +162 K with its sign), or 120 K (23%; +40 K) if their carbon can become graphite, against 85 K for guessing their median. Many of the published ones are only upper bounds, and one is disputed. On the old cases, which are no test of the changes, it grew the metal in 19 of the 24 that did (RPBE in 4, and rev-vdW-DF2 in 2 if every adsorbate crowds every other), and wrongly in 3 of the 11 that didn't. It was off by 78 K (16%; +58 K) in 18 lowest reported temperatures of growth, against 47 K for guessing, and by 267 K (50%; +255 K) in 8 of decomposition, or 126 K (24%; +37 K) with graphite, against 86 K. Temperatures outside 50 to 650 °C count as those ends, and without graphite 9 of the 15 precursors didn't decompose below 650 °C. Most of the processes that grew the metal burn the ligands of Ru, Rh or Ir, and none confirms the model's growth from a chloride, or of a silicide or an aluminide.", "Against the tabulated enthalpies of 26 whole reactions of 12 precursors (halides, carbonyls and RuO₄), for each molecule of precursor, the mean absolute error was 1.57 eV (47% of the mean size) in rev-vdW-DF2, 1.59 (47%) in r²SCAN+rVV10, 1.94 (57%) in optB88-vdW and 1.76 (52%) in RPBE. Every one was too far uphill in every method, so the methods' spread doesn't show this error. VASP repeated three of them in all but RPBE, and was a further 0.05 to 0.36 eV uphill (2% to 13% of the error). In rev-vdW-DF2, 93 differences between them of over 0.3 eV (5.1 on average) were 15% off, and 95% had the right sign. So rev-vdW-DF2 missed our pass mark (0.5 eV and 15%). For 3 that burn two precursors' ligands, the mean absolute error was 5.53 eV (8.9% of the mean size) in rev-vdW-DF2, 4.46 (7.1%) in r²SCAN+rVV10, 5.67 (9.1%) in optB88-vdW and 4.88 (7.8%) in RPBE. So rev-vdW-DF2 missed our pass mark (the same).", "Against 15 barriers of small molecules on Ru, Rh, Ir and NiAl, derived from measurements (three are those of functionals that match molecular beams, one of them RPBE), the mean absolute error was 0.41 eV (46% of the mean size) in rev-vdW-DF2, 0.50 (55%) in r²SCAN+rVV10, 0.35 (39%) in optB88-vdW and 0.16 (18%) in RPBE. On average rev-vdW-DF2 put the 7 from the gas 0.56 eV (77%) too low, the 5 splittings on the surface 0.29 eV (31%) too low and the 3 recombinations 0.28 eV (22%) too high. In rev-vdW-DF2, 29 differences between them of over 0.2 eV (0.87 on average) were 58% off, and 86% had the right sign. So rev-vdW-DF2 missed our pass mark (0.2 eV and 25%, with differences under 50% off and 85% right in sign). RPBE met it. Trends between faces are barely tested. No measured case had a halogen, a precursor or a large ligand, or was on Mo or a silicide.", "Against 9 binding energies of H, O and small molecules on Ru, Rh and Ir, derived from measurements, the mean absolute error was 0.33 eV (29% of the mean size) in rev-vdW-DF2, 0.49 (43%) in r²SCAN+rVV10, 0.33 (29%) in optB88-vdW and 0.29 (25%) in RPBE. In rev-vdW-DF2, all of them were too strong. RPBE's error is mostly that of NH₃ and two alkanes, which it binds too weakly or not at all. In rev-vdW-DF2, 7 differences between them of over 0.2 eV (0.61 on average) were 25% off, and 100% had the right sign. So rev-vdW-DF2 missed our pass mark (0.2 eV and 25%, with differences under 50% off and 85% right in sign). Trends between faces are barely tested. No measured case had a halogen, a precursor or a large ligand, or was on Mo or a compound."], "this_network": {"fragments": 90, "steps": {"with a saddle": 136, "with no saddle on their lowest proposed path": 3, "with an estimated top": 3, "dropped, since a fragment of theirs falls apart by itself": 1}, "layers": 18}, "how_steps_are_given": "Each functional's list is the reaction energy and the barrier (electronic, in eV), and log10 of the rate constant per second at 200, 300 and 400 °C. All are for the bare face, and count from reactants that lie apart, so crowding changes them. A rate is the constant times each reactant's coverage, and a landing's is for one site at its dose's pressure. The bonds and the prefactor are rev-vdW-DF2's, and the prefactor goes with the electronic barrier at 300 °C. The lists of fastest steps rank only scissions, chosen transfers and desorption, and not additions or most other reverse steps, which may be faster.", "cycle": {"simulation": "rev-vdW-DF2's at 300 °C", "outcome": "self-limited growth, with solid C favoured", "its last cycle's balance for each Ru atom, to two figures, without traces but with side reactions, which an endless supply of gas can make huge": "Ru(Me-amd)2(CO)2(g) + 9.7 HI(g) → Ru(s) + 1.2 C2H4(g) + 4 HCN(g) + 2 CO(g) + 6.3 H2(g) + 4.9 I2(g) + 1.6 CH4(g)", "doubt": "For its gases to leave at 300 °C, the model's crowding has to weaken their binding: I2's by at least 3.2 eV. On a real face they may stay, or react in another way.", "route": "One closed route along that cycle's net flows, for one unit of Ru. Others run beside it, so its net reaction needn't be the balance. On balance this route takes up no HI and H2.", "net": {"reaction": "Ru(Me-amd)2(CO)2(g) → Ru(s) + 2 C2H4(g) + 4 HCN(g) + 2 CO(g) + 3 H2(g)", "electronic energy, and free energy at 200, 300 and 400 °C with each gas at 1 bar, in eV": {"rev-vdW-DF2": [9.91, 1.78, 0.35, -1.08], "r²SCAN+rVV10": [10.79, 2.67, 1.23, -0.2], "optB88-vdW": [9.6, 1.48, 0.04, -1.39], "RPBE": [7.85, -0.28, -1.71, -3.15]}, "agreement": "The functionals disagree on the sign at 300 °C, where they differ by up to 2.94 eV, or 353% of its mean size.", "by_other_methods": {"about": "Enthalpy at 298 K, partly from measurement. The gases and the solid's free atoms are in each method, in Gaussians, with rev-vdW-DF2's vibrations. The atoms condense by their elements' measured enthalpies of sublimation (CRC Handbook, 2000), and a compound forms from its elements in rev-vdW-DF2. It has no spin–orbit coupling, whose lowering of a heavy atom would put deposition further downhill. No rate or simulation uses it. Against the tabulated enthalpies of 12 reductions of gaseous halides and oxides by H₂, the mean absolute error was 0.46 eV (20% of the mean size) in ωB97M-V, 0.55 (23%) in ωB97M(2) and 0.35 (15%) in CCSD(T). So ωB97M-V missed our pass mark (0.5 eV and 15%). On the 26 reactions by which the slabs' methods were checked, the mean absolute error was 0.72 eV (21% of the mean size) in ωB97M-V, 0.85 (25%) in ωB97M(2) and 0.32 (9.4%) in CCSD(T). On the 3 that burn ligands, the mean absolute error was 1.68 eV (2.7% of the mean size) in ωB97M-V, 1.68 (2.7%) in ωB97M(2) and 0.32 (2.1%) in CCSD(T) (on the 1 that gave a value). No scored case had Rh or Ir.", "enthalpy_at_25_°C_eV": {"CCSD(T)": 6.92, "ωB97M-V": 7.05, "ωB97M(2)": 7.55}}}, "doses": [{"dose": "Ru(Me-amd)2(CO)2", "sum": "Ru(Me-amd)2(CO)2(g) → Ru(s) + 4 HCN(g) + 2 CO(g) + 6 H2(g) + 2 CHC*", "steps": [{"step": "Ru(Me-amd)2(CO)2(g) → Ru(Me-amd)2(CO)2*", "rev-vdW-DF2": [-4.72, 0.0, 3.6, 3.6, 3.6], "r²SCAN+rVV10": [-5.53, 0.0, 3.6, 3.6, 3.6], "optB88-vdW": [-4.61, 0.0, 3.6, 3.6, 3.6], "RPBE": [-0.78, 0.0, 0.0, -1.4, -2.3]}, {"step": "Ru(Me-amd)2(CO)2* → Ru(Me-amd)(CO)2* + Me-amd*", "note": "Its top is the highest of several saddles.", "rev-vdW-DF2": [-0.67, 0.33, 10.3, 10.9, 11.4], "r²SCAN+rVV10": [-0.61, 0.4, 9.6, 10.3, 10.9], "optB88-vdW": [-0.58, 0.22, 11.4, 11.9, 12.2], "RPBE": [-0.78, 0.0, 13.0, 13.1, 13.1], "bonds_at_the_saddle": "Ru–N 2.71 Å", "log10_prefactor": 13.8}, {"step": "Ru(Me-amd)(CO)2* → Ru(Me-amd)(CO)* + CO*", "rev-vdW-DF2": [0.04, 0.51, 7.8, 8.8, 9.5], "r²SCAN+rVV10": [0.01, 0.49, 8.0, 9.0, 9.6], "optB88-vdW": [-0.08, 0.45, 8.4, 9.3, 9.9], "RPBE": [-0.53, 0.31, 9.9, 10.5, 10.9], "bonds_at_the_saddle": "Ru–O 2.88 Å", "log10_prefactor": 13.2}, {"step": "Ru(Me-amd)(CO)* → Ru(CO)* + Me-amd*", "rev-vdW-DF2": [0.25, 0.49, 8.0, 8.9, 9.6], "r²SCAN+rVV10": [0.22, 0.5, 7.9, 8.8, 9.4], "optB88-vdW": [0.31, 0.5, 8.0, 8.9, 9.5], "RPBE": [0.23, 0.44, 8.6, 9.4, 9.9], "bonds_at_the_saddle": "Ru–N 3.60 Å", "log10_prefactor": 13.2}, {"step": "Me-amd* → CH3NC(CH3)NCH2* + H*", "times": "2", "rev-vdW-DF2": [-0.42, 0.44, 10.0, 10.6, 11.1], "r²SCAN+rVV10": [-0.42, 0.48, 9.7, 10.3, 10.8], "optB88-vdW": [-0.33, 0.54, 9.0, 9.8, 10.4], "RPBE": [-0.32, 0.51, 9.3, 10.0, 10.5], "bonds_at_the_saddle": "C–H 1.50 Å", "log10_prefactor": 14.5}, {"step": "CH3NC(CH3)NCH2* → CH3NC(CH3)NCH* + H*", "times": "2", "rev-vdW-DF2": [-0.17, 0.47, 9.4, 10.0, 10.5], "r²SCAN+rVV10": [-0.23, 0.43, 9.7, 10.3, 10.8], "optB88-vdW": [-0.07, 0.56, 8.4, 9.2, 9.8], "RPBE": [-0.11, 0.51, 8.9, 9.7, 10.2], "bonds_at_the_saddle": "C–H 1.53 Å", "log10_prefactor": 14.1}, {"step": "CH3NC(CH3)NCH* → CH3NC(CH3)NC* + H*", "times": "2", "rev-vdW-DF2": [-0.12, 0.59, 8.0, 8.8, 9.5], "r²SCAN+rVV10": [-0.23, 0.51, 8.7, 9.5, 10.0], "optB88-vdW": [-0.08, 0.63, 7.4, 8.4, 9.1], "RPBE": [-0.24, 0.55, 8.4, 9.2, 9.7], "bonds_at_the_saddle": "C–H 1.45 Å", "log10_prefactor": 14.0}, {"step": "CH3NC(CH3)NC* → CH2NC(CH3)NC* + H*", "times": "2", "rev-vdW-DF2": [-0.36, 0.4, 10.1, 10.6, 10.9], "r²SCAN+rVV10": [-0.37, 0.43, 9.8, 10.3, 10.7], "optB88-vdW": [-0.26, 0.5, 9.0, 9.7, 10.2], "RPBE": [-0.19, 0.55, 8.5, 9.3, 9.8], "bonds_at_the_saddle": "C–H 1.55 Å", "log10_prefactor": 14.1}, {"step": "CH2NC(CH3)NC* → CHNC(CH3)NC* + H*", "times": "2", "rev-vdW-DF2": [-0.36, 0.27, 11.5, 11.8, 12.0], "r²SCAN+rVV10": [-0.37, 0.27, 11.5, 11.8, 12.0], "optB88-vdW": [-0.26, 0.36, 10.5, 10.9, 11.3], "RPBE": [-0.25, 0.36, 10.5, 11.0, 11.3], "bonds_at_the_saddle": "C–H 1.59 Å", "log10_prefactor": 14.1}, {"step": "CHNC(CH3)NC* → CNC(CH3)NC* + H*", "times": "2", "rev-vdW-DF2": [-0.25, 0.38, 10.2, 10.7, 11.0], "r²SCAN+rVV10": [-0.33, 0.17, 12.4, 12.5, 12.6], "optB88-vdW": [-0.22, 0.47, 9.2, 9.8, 10.3], "RPBE": [-0.37, 0.57, 8.1, 8.9, 9.6], "bonds_at_the_saddle": "C–H 1.50 Å", "log10_prefactor": 14.0}, {"step": "CNC(CH3)NC* → CNC(CH2)NC* + H*", "times": "2", "rev-vdW-DF2": [0.04, 0.83, 4.1, 5.4, 6.3], "r²SCAN+rVV10": [-0.16, 0.68, 5.8, 6.7, 7.5], "optB88-vdW": [0.24, 1.04, 2.0, 3.6, 4.8], "RPBE": [0.69, 1.44, -2.3, 0.1, 1.8], "bonds_at_the_saddle": "C–H 1.53 Å", "log10_prefactor": 12.7}, {"step": "CNC(CH2)NC* → CH2CNC* + CN*", "times": "2", "rev-vdW-DF2": [0.17, 1.08, 2.7, 4.6, 6.0], "r²SCAN+rVV10": [0.11, 1.14, 2.1, 4.1, 5.6], "optB88-vdW": [0.14, 1.07, 2.8, 4.7, 6.1], "RPBE": [0.07, 1.06, 2.9, 4.8, 6.2], "bonds_at_the_saddle": "N–C 2.01 Å", "log10_prefactor": 14.1}, {"step": "CH2CNC* → CH2C* + CN*", "times": "2", "rev-vdW-DF2": [-0.73, 0.45, 9.0, 9.8, 10.4], "r²SCAN+rVV10": [-0.88, 0.46, 8.9, 9.7, 10.3], "optB88-vdW": [-0.78, 0.44, 9.1, 9.9, 10.4], "RPBE": [-0.82, 0.43, 9.2, 10.0, 10.5], "bonds_at_the_saddle": "N–C 1.83 Å", "log10_prefactor": 13.8}, {"step": "Ru(CO)* → Ru* + CO*", "rev-vdW-DF2": [-0.19, 0.27, 10.0, 10.5, 10.9], "r²SCAN+rVV10": [-0.21, 0.27, 9.9, 10.5, 10.8], "optB88-vdW": [-0.22, 0.26, 10.1, 10.5, 10.9], "RPBE": [-0.22, 0.31, 9.6, 10.2, 10.6], "bonds_at_the_saddle": "Ru–C 2.84 Å", "log10_prefactor": 12.9}, {"step": "CH2C* → CHC* + H*", "times": "2", "rev-vdW-DF2": [-0.1, 0.81, 6.2, 7.5, 8.4], "r²SCAN+rVV10": [-0.18, 0.77, 6.6, 7.8, 8.7], "optB88-vdW": [0.03, 0.94, 4.8, 6.3, 7.4], "RPBE": [0.05, 0.93, 4.9, 6.4, 7.4], "bonds_at_the_saddle": "C–H 1.48 Å", "log10_prefactor": 14.6}, {"step": "CN* + H* → HCN*", "times": "4", "rev-vdW-DF2": [0.1, 0.85, 4.3, 5.9, 7.0], "r²SCAN+rVV10": [0.2, 0.9, 3.7, 5.4, 6.6], "optB88-vdW": [0.11, 0.86, 4.2, 5.8, 6.9], "RPBE": [0.16, 0.84, 4.4, 6.0, 7.1], "bonds_at_the_saddle": "C–H 1.47 Å", "log10_prefactor": 13.4}, {"step": "HCN* → HCN(g)", "times": "4", "rev-vdW-DF2": [2.05, 2.05, -4.6, -0.9, 1.7], "r²SCAN+rVV10": [2.3, 2.3, -7.3, -3.1, -0.2], "optB88-vdW": [1.86, 1.86, -2.7, 0.7, 3.1], "RPBE": [1.21, 1.21, 4.3, 6.4, 8.0], "log10_prefactor": 17.1}, {"step": "CO* → CO(g)", "times": "2", "rev-vdW-DF2": [2.03, 2.03, -5.3, -1.7, 0.8], "r²SCAN+rVV10": [2.22, 2.22, -7.3, -3.4, -0.6], "optB88-vdW": [1.99, 1.99, -4.8, -1.3, 1.1], "RPBE": [1.65, 1.65, -1.2, 1.7, 3.7], "log10_prefactor": 16.2}, {"step": "2 H* → H2*, with no saddle by assumption", "times": "6", "note": "Many starts of H2* fell apart as they relaxed on the learned potential PET-MAD, so the simulation lets it split and rejoin with no saddle, beside any path that has one. DFT didn't test that.", "reaction_energy_eV": {"rev-vdW-DF2": 0.71, "r²SCAN+rVV10": 0.77, "optB88-vdW": 0.67, "RPBE": 0.66}}, {"step": "H2* → H2(g)", "times": "6", "rev-vdW-DF2": [0.52, 0.52, 9.1, 9.9, 10.5], "r²SCAN+rVV10": [0.69, 0.69, 7.3, 8.5, 9.3], "optB88-vdW": [0.44, 0.44, 9.9, 10.6, 11.1], "RPBE": [0.28, 0.28, 11.6, 12.0, 12.3], "log10_prefactor": 14.5}, {"step": "Ru* → Ru(s)", "reaction_energy_eV": {"rev-vdW-DF2": -1.34, "r²SCAN+rVV10": -1.37, "optB88-vdW": -1.26, "RPBE": -1.24}}]}, {"dose": "H2", "sum": "3 H2(g) + 2 CHC* → 2 C2H4(g)", "steps": [{"step": "H2(g) → H2*", "times": "3", "rev-vdW-DF2": [-0.52, 0.0, 5.8, 5.7, 5.7], "r²SCAN+rVV10": [-0.69, 0.0, 5.8, 5.7, 5.7], "optB88-vdW": [-0.44, 0.0, 5.8, 5.7, 5.7], "RPBE": [-0.28, 0.0, 5.8, 5.7, 5.7]}, {"step": "H2* → 2 H*, with no saddle by assumption", "times": "3", "note": "Many starts of H2* fell apart as they relaxed on the learned potential PET-MAD, so the simulation lets it split and rejoin with no saddle, beside any path that has one. DFT didn't test that.", "reaction_energy_eV": {"rev-vdW-DF2": -0.71, "r²SCAN+rVV10": -0.77, "optB88-vdW": -0.67, "RPBE": -0.66}}, {"step": "CHC* + H* → CH2C*", "times": "2", "rev-vdW-DF2": [0.1, 0.9, 3.8, 5.4, 6.6], "r²SCAN+rVV10": [0.18, 0.94, 3.3, 5.1, 6.3], "optB88-vdW": [-0.03, 0.91, 3.7, 5.4, 6.6], "RPBE": [-0.05, 0.89, 3.9, 5.6, 6.8], "bonds_at_the_saddle": "C–H 1.48 Å", "log10_prefactor": 13.4}, {"step": "CH2C* + H* → CH2CH*", "times": "2", "rev-vdW-DF2": [0.52, 0.62, 6.5, 7.7, 8.5], "r²SCAN+rVV10": [0.57, 0.66, 6.1, 7.3, 8.2], "optB88-vdW": [0.5, 0.62, 6.5, 7.7, 8.5], "RPBE": [0.49, 0.6, 6.7, 7.8, 8.6], "bonds_at_the_saddle": "C–H 1.52 Å", "log10_prefactor": 13.1}, {"step": "CH2CH* + H* → C2H4*", "times": "2", "rev-vdW-DF2": [0.31, 0.59, 6.7, 7.9, 8.7], "r²SCAN+rVV10": [0.35, 0.62, 6.4, 7.6, 8.4], "optB88-vdW": [0.27, 0.59, 6.7, 7.9, 8.7], "RPBE": [0.28, 0.58, 6.8, 8.0, 8.7], "bonds_at_the_saddle": "C–H 1.57 Å", "log10_prefactor": 13.1}, {"step": "C2H4* → C2H4(g)", "times": "2", "rev-vdW-DF2": [1.45, 1.45, 1.4, 4.1, 6.0], "r²SCAN+rVV10": [1.72, 1.72, -1.5, 1.7, 3.9], "optB88-vdW": [1.28, 1.28, 3.3, 5.6, 7.3], "RPBE": [0.53, 0.53, 11.2, 12.2, 12.9], "log10_prefactor": 16.9}]}]}, "competing_reactions": {"fastest_steps_of_each_reactant_and_ligand": {"Ru(Me-amd)2(CO)2*": [{"step": "Ru(Me-amd)2(CO)2* → Ru(Me-amd)(CO)2* + Me-amd*", "values": "as above"}, {"step": "Ru(Me-amd)2(CO)2* → Ru(Me-amd)2(CO)* + CO*", "rev-vdW-DF2": [-0.34, 0.25, 10.2, 10.6, 10.9], "r²SCAN+rVV10": [-0.25, 0.33, 9.3, 9.9, 10.3], "optB88-vdW": [-0.28, 0.25, 10.2, 10.6, 10.9], "RPBE": [-0.29, 0.36, 9.1, 9.7, 10.1], "bonds_at_the_saddle": "Ru–C 2.19 Å", "log10_prefactor": 12.8}, {"step": "Ru(Me-amd)2(CO)2* → Ru(CH3NC(CH3)NCH2)(Me-amd)(CO)2* + H*", "rev-vdW-DF2": [-0.48, 0.41, 9.9, 10.5, 10.9], "r²SCAN+rVV10": [-0.49, 0.45, 9.4, 10.1, 10.6], "optB88-vdW": [-0.4, 0.49, 9.0, 9.7, 10.3], "RPBE": [-0.42, 0.46, 9.3, 10.0, 10.5], "bonds_at_the_saddle": "C–H 1.45 Å", "log10_prefactor": 14.1}, {"step": "Ru(Me-amd)2(CO)2* → Ru(Me-amd)2(CO)2(g)", "rev-vdW-DF2": [4.72, 4.72, -25.3, -16.6, -10.4], "r²SCAN+rVV10": [5.53, 5.53, -33.9, -23.7, -16.5], "optB88-vdW": [4.61, 4.61, -24.2, -15.6, -9.6], "RPBE": [0.78, 0.78, 13.0, 13.1, 13.1], "log10_prefactor": 24.9}], "HI*": [{"step": "HI* → H* + I*", "note": "Its top isn't a converged saddle, but is held where a learned potential's was.", "rev-vdW-DF2": [-2.42, 0.0, 12.5, 12.5, 12.5], "r²SCAN+rVV10": [-2.64, 0.0, 12.5, 12.5, 12.5], "optB88-vdW": [-2.32, 0.0, 12.4, 12.4, 12.4], "RPBE": [-2.24, 0.02, 12.3, 12.3, 12.3], "log10_prefactor": 12.5}, {"step": "HI* + O* → OH* + I*", "rev-vdW-DF2": [-1.69, 0.02, 12.2, 12.2, 12.2], "r²SCAN+rVV10": [-1.84, 0.02, 12.1, 12.1, 12.1], "optB88-vdW": [-1.62, 0.02, 12.2, 12.2, 12.2], "RPBE": [-1.57, 0.07, 11.6, 11.7, 11.8], "bonds_at_the_saddle": "I–H 1.71 Å, H–O 1.71 Å", "log10_prefactor": 12.3}, {"step": "Me-amd* + HI* → HMe-amd* + I*", "rev-vdW-DF2": [-2.07, 0.17, 9.8, 10.1, 10.2], "r²SCAN+rVV10": [-2.24, 0.16, 9.9, 10.1, 10.2], "optB88-vdW": [-1.97, 0.25, 8.9, 9.3, 9.6], "RPBE": [-1.81, 0.55, 5.7, 6.6, 7.3], "bonds_at_the_saddle": "I–H 1.73 Å, N–H 2.05 Å", "log10_prefactor": 11.5}, {"step": "HI* → HI(g)", "rev-vdW-DF2": [0.78, 0.78, 6.7, 8.0, 8.9], "r²SCAN+rVV10": [0.9, 0.9, 5.5, 7.0, 8.1], "optB88-vdW": [0.77, 0.77, 6.8, 8.1, 9.0], "RPBE": [0.17, 0.17, 13.0, 13.1, 13.1], "log10_prefactor": 14.9}], "H2*": [{"step": "H2* → 2 H*", "rev-vdW-DF2": [-0.71, 0.04, 13.0, 13.1, 13.1], "r²SCAN+rVV10": [-0.77, 0.02, 13.0, 13.1, 13.1], "optB88-vdW": [-0.67, 0.05, 13.0, 13.1, 13.1], "RPBE": [-0.66, 0.04, 13.0, 13.1, 13.1], "bonds_at_the_saddle": "H–H 1.18 Å", "log10_prefactor": 13.4}, {"step": "H2* → H2(g)", "values": "as above"}], "Me-amd*": [{"step": "Me-amd* → CH3NC(CH3)NCH2* + H*", "values": "as above"}, {"step": "Me-amd* + HI* → HMe-amd* + I*", "values": "as above"}], "CO*": [{"step": "CO* → CO(g)", "values": "as above"}, {"step": "CO* → C* + O*", "rev-vdW-DF2": [-0.25, 2.03, -8.7, -5.1, -2.5], "r²SCAN+rVV10": [-0.44, 2.07, -9.1, -5.4, -2.8], "optB88-vdW": [-0.18, 2.13, -9.8, -5.9, -3.2], "RPBE": [0.21, 2.42, -12.9, -8.5, -5.4], "bonds_at_the_saddle": "C–O 1.77 Å", "log10_prefactor": 12.8}]}, "the_precursor_alone": {"about": "One dose and purge of the precursor on the clean face at 400 °C, in rev-vdW-DF2's simulation.", "gases_given_off_less_taken_up_per_nm2": {"H2(g)": 21, "HCN(g)": 12, "CO(g)": 6.1, "Ru(Me-amd)2(CO)2(g)": -3.0, "C2H2(g)": 0.016}, "left_on_each_nm2": {"C2*": 5.8, "C*": 0.15, "CHC*": 0.15, "CH*": 0.098}, "one_of_its_routes": "Ru(Me-amd)2(CO)2(g) → Ru(s) + 4 HCN(g) + 2 CO(g) + 7 H2(g) + 2 C2*", "steps": [{"step": "Ru(Me-amd)2(CO)2(g) → Ru(Me-amd)2(CO)2*", "values": "as above"}, {"step": "Ru(Me-amd)2(CO)2* → Ru(Me-amd)(CO)2* + Me-amd*", "values": "as above"}, {"step": "Ru(Me-amd)(CO)2* → Ru(Me-amd)(CO)* + CO*", "values": "as above"}, {"step": "Ru(Me-amd)(CO)* → Ru(CO)* + Me-amd*", "values": "as above"}, {"step": "Me-amd* → CH3NC(CH3)NCH2* + H*", "times": "2", "values": "as above"}, {"step": "CH3NC(CH3)NCH2* → CH3NC(CH3)NCH* + H*", "times": "2", "values": "as above"}, {"step": "CH3NC(CH3)NCH* → CH3NC(CH3)NC* + H*", "times": "2", "values": "as above"}, {"step": "CH3NC(CH3)NC* → CH2NC(CH3)NC* + H*", "times": "2", "values": "as above"}, {"step": "CH2NC(CH3)NC* → CHNC(CH3)NC* + H*", "times": "2", "values": "as above"}, {"step": "CHNC(CH3)NC* → CNC(CH3)NC* + H*", "times": "2", "values": "as above"}, {"step": "CNC(CH3)NC* → CNC(CH2)NC* + H*", "times": "2", "values": "as above"}, {"step": "CNC(CH2)NC* → CH2CNC* + CN*", "times": "2", "values": "as above"}, {"step": "CH2CNC* → CH2C* + CN*", "times": "2", "values": "as above"}, {"step": "Ru(CO)* → Ru* + CO*", "values": "as above"}, {"step": "CH2C* → CHC* + H*", "times": "2", "values": "as above"}, {"step": "CHC* → C2* + H*", "times": "2", "rev-vdW-DF2": [0.48, 1.31, 0.7, 2.9, 4.5], "r²SCAN+rVV10": [0.42, 1.31, 0.7, 2.9, 4.5], "optB88-vdW": [0.52, 1.35, 0.3, 2.6, 4.2], "RPBE": [0.55, 1.37, 0.0, 2.4, 4.0], "bonds_at_the_saddle": "C–H 1.60 Å", "log10_prefactor": 14.4}, {"step": "CN* + H* → HCN*", "times": "4", "values": "as above"}, {"step": "HCN* → HCN(g)", "times": "4", "values": "as above"}, {"step": "CO* → CO(g)", "times": "2", "values": "as above"}, {"step": "2 H* → H2*, with no saddle by assumption", "times": "7", "values": "as above"}, {"step": "H2* → H2(g)", "times": "7", "values": "as above"}, {"step": "Ru* → Ru(s)", "values": "as above"}]}, "by_thermodynamics": {"about": "Each reactant's most favourable overall reaction by itself or with the film, whatever its rate, among the calculated solids and this network's gases, by rev-vdW-DF2's free energy at 300 °C.", "Ru(Me-amd)2(CO)2": {"reaction": "Ru(Me-amd)2(CO)2(g) → Ru(s) + 9/2 C(s) + CO2(g) + 2 N2(g) + 9/2 CH4(g)", "electronic energy, and free energy at 200, 300 and 400 °C with each gas at 1 bar, in eV": {"rev-vdW-DF2": [-3.36, -7.7, -8.5, -9.28], "r²SCAN+rVV10": [-3.4, -7.74, -8.54, -9.33], "optB88-vdW": [-3.38, -7.72, -8.52, -9.3], "RPBE": [-4.24, -8.58, -9.38, -10.17]}, "agreement": "The functionals agree on the sign at 300 °C, where they differ by up to 0.88 eV, or 10% of its mean size."}, "HI": "none", "H2": "none"}, "decomposition_in_the_gas": {"method": "Single points in Gaussian bases in our DFT code, on PBE0-D3(BJ) structures, for the single steps that a search with the learned potential OrbMol-v2 found likeliest. Saddles have transition-state theory's rates, and bonds that break without one a ceiling, from rejoining at every collision. The rates are for 10 Pa of the vapour in 100 Pa of N2, and are forward ones alone, so less is lost where the products rejoin. Surfaces, chains and routes of several steps aren't counted, and can be far faster. Against 5 measured rates of silanes' and aluminium alkyls' eliminations at high pressure, the rates were off by a mean factor of 18.1 in ωB97M-V, 19.8 in PBE0-D3(BJ) and 86.0 in r²SCAN-D4. As free-energy barriers, in ωB97M-V, 8 differences between them of over 0.2 eV (0.68 on average) were 29% off, and 100% had the right sign. So ωB97M-V missed our pass mark (tenfold, with differences under 50% off and 85% right in sign). No transition metal's rate was checked, nor the slowing at low pressure. These rates aren't in the simulation.", "Ru(Me-amd)2(CO)2": {"fastest_at_400_°C": "Ru(Me-amd)2(CO)2 → Ru(Me-amd)2(CO) + CO", "log10 of a ceiling on the calculated channels' forward rate per second at 200, 300 and 400 °C": {"ωB97M-V": [0.5, 3.6, 5.7], "PBE0-D3(BJ)": [-1.7, 1.6, 4.0], "r²SCAN-D4": [-1.7, 2.1, 3.8], "ωB97M(2)": [-1.5, 2.0, 4.4], "CCSD(T)": [-0.5, 2.7, 5.0]}}, "HI": {"fastest_at_400_°C": "HI → H + I", "log10 of a ceiling on the calculated channels' forward rate per second at 200, 300 and 400 °C": {"ωB97M-V": [-24.1, -18.8, -15.0], "PBE0-D3(BJ)": [-24.3, -18.9, -15.1], "r²SCAN-D4": [-24.6, -19.2, -15.3], "ωB97M(2)": [-24.9, -19.4, -15.6], "CCSD(T)": [-25.1, -19.6, -15.7]}}, "H2": {"fastest_at_400_°C": "H2 → 2 H", "log10 of a ceiling on the calculated channels' forward rate per second at 200, 300 and 400 °C": {"ωB97M-V": [-39.8, -31.6, -25.8], "PBE0-D3(BJ)": [-38.0, -30.1, -24.5], "r²SCAN-D4": [-39.4, -31.3, -25.6], "ωB97M(2)": [-39.8, -31.6, -25.8], "CCSD(T)": [-40.2, -31.9, -26.1]}}}}, "simulated_growth": {"about": "Simulated every 25 °C. Growth is the metal's atoms a nm² in the last cycle, and counts from 0.15. It's unlimited, as in chemical vapour deposition, if it's over 30 or if a dose of the precursor by itself still deposits over a quarter as much after 200 to 1,900 s of it, on the shared steps, which lack any traps or routes that this cycle's add. That deposit may then still be changing, by tenfold or more. What one reactant deposits otherwise is named at about that share, and etching is a net loss of the metal. Such rates assume an endless supply of gas. Self-limited growth needn't be saturated, since the cycle may clear the residues that stop a reactant by itself. A window is where growth is self-limited, the metal's share of the deposit is within 9 at.% of the film's, the precursor doesn't go on depositing with its residues, and no foreign solid is named. One is named only if it's favoured at the end of every dose (in unlimited growth, of the precursor's), among the elements and the incomplete set of compounds, nearly all binary, that were calculated. The face also has to hold over one atom a nm² of each of its foreign elements, even if only in whole ligands, so a solid may be favoured within a window too. Of several, the one that gains most for each of its atoms is named, though another may be more stable. Wherever growth passed those tests as self-limited, up to five cycles were also run with the precursor's dose 100 times as long, and likewise with that of any co-reactant with Al or Zn. The precursor's part of a deposit is its metal, and that co-reactant's is all the rest. Unless that part was then under 4.5 atoms a nm², or under 7.5 times the usual growth, whole runs followed with the dose 10 and 100 times as long, and one that swings gives its mean. A rise from one length to the next is steep if each usual dose's length adds over 0.15 atoms a nm², and over a quarter of the usual growth. Growth doesn't count as self-limited where that part passes 45 atoms a nm² (80 for the precursor on a metal, with a co-reactant of Si or B, or with one of Al or Zn where the precursor alone deposits under 0.15) with or after a steep rise, even if it then levels off. Where the hundredfold dose gave under 45, but over 13.5 and over 22.5 times the usual growth, a dose 1,000 times as long was run too, which counts only if its own rise is steep. All those runs start from the clean face, which a longer dose can poison sooner, so a rise can be missed. The amounts are given up to 400 °C, and not for the further runs. All four functionals put every checked deposition from a halide, a carbonyl or RuO4 too far uphill, by about half of its enthalpy's mean size, so a lack of growth, or etching, may be false even where they agree.", "doubt": "As the precursor lands, a ligand already lets go of much of its hold on the metal, so its binding includes that, and its first barriers aren't those of the whole molecule. Whether a search finds such a form is partly chance, and can make similar precursors' binding differ by over 2 eV. The precursor's carbon has no sink in the model's main runs, so any that stays shuts the face, and limits the growth by assumption. A lack of deposition by the precursor alone, or a window's upper end, is therefore no sign that it's stable. In the other limit, if its carbon can also become graphite with no barrier, which may be too easy, the precursor alone first goes on depositing at 175 °C in rev-vdW-DF2. Only bare C atoms and chains become graphite, so any other fragments can jam the face, and delay that by over 100 K.", "rev-vdW-DF2": {"outcomes": {"50 °C": "no growth of Ru", "75 to 150 °C": "no growth of Ru, with solid C favoured", "175 to 650 °C": "self-limited growth, with solid C favoured"}, "°C": [100, 150, 200, 250, 300, 350, 400], "Ru in a cycle": [0, 0.061, 0.45, 0.92, 1.3, 1.7, 2.0], "Ru from the precursor alone, with no sink for its carbon": [0, 0.017, 0, 0, 0, 0, 0], "Ru from the precursor alone, if its residues can form solids, and its carbon graphite, with no barrier": [0, 0.079, 0.54, 6.2, 36, 13, 52], "C left in broken ligands by its first dose": [12, 14, 12, 13, 13, 12, 12], "at_150_°C_where_the_cycles_give_no_growth": {"left_on_each_nm2": {"CH*": 12, "I*": 6.9, "H*": 0.53, "CNC(CH2)NC*": 0.28}, "most_limiting_step": "CH3* + H* → CH4*, in the dose and purge of H2. Its barrier on the bare face is 1.16 eV. Made ten times faster both ways, it raises the growth a few cycles later from 0.061 to 0.28, the most of 28 tried that pile up no residue. Over the last 20 of 200 more cycles the mean growth is 0.27 with that haste, and 0.061 without."}}, "r²SCAN+rVV10": {"outcomes": {"50 to 75 °C": "no growth of Ru", "100 to 175 °C": "no growth of Ru, with solid C favoured", "200 to 275 °C": "self-limited growth, with solid C favoured", "300 to 650 °C": "self-limited growth"}, "°C": [100, 150, 200, 250, 300, 350, 400], "Ru in a cycle": [0, 0.022, 0.21, 1.2, 2.4, 2.6, 2.7], "Ru from the precursor alone, with no sink for its carbon": [0, 0, 0.011, 0, 0, 0, 0], "Ru from the precursor alone, if its residues can form solids, and its carbon graphite, with no barrier": [0, 0, 0.25, 0.6, 3.6, 13, 56], "C left in broken ligands by its first dose": [12, 12, 15, 12, 13, 13, 12], "at_175_°C_where_the_cycles_give_no_growth": {"left_on_each_nm2": {"I*": 6.9, "H*": 3.2, "CNC(CH2)NC*": 2.8, "CH*": 1.7}, "most_limiting_step": "CNC(CH2)NC* → CH2CNC* + CN*, in the dose and purge of H2. Its barrier on the bare face is 1.14 eV. Made ten times faster both ways, it raises the growth a few cycles later from 0.073 to 0.21, the most of 29 tried that pile up no residue. Over the last 20 of 200 more cycles the mean growth is 0.17 with that haste, and 0.057 without."}}, "optB88-vdW": {"outcomes": {"50 °C": "no growth of Ru", "75 to 150 °C": "no growth of Ru, with solid C favoured", "175 to 650 °C": "self-limited growth, with solid C favoured"}, "°C": [100, 150, 200, 250, 300, 350, 400], "Ru in a cycle": [0, 0.057, 0.46, 1.1, 1.8, 2.1, 2.2], "Ru from the precursor alone, with no sink for its carbon": [0, 0.0065, 0, 0, 0, 0, 0], "Ru from the precursor alone, if its residues can form solids, and its carbon graphite, with no barrier": [0, 0.017, 0.71, 3.5, 60, 620, 3600], "C left in broken ligands by its first dose": [12, 15, 9.5, 13, 12, 12, 12], "at_150_°C_where_the_cycles_give_no_growth": {"left_on_each_nm2": {"I*": 6.9, "CH*": 2.7, "CNC(CH3)NC*": 2.4, "CNC(CH2)NC*": 0.52}, "most_limiting_step": "CNC(CH2)NC* → CH2CNC* + CN*, in the dose and purge of HI. Its barrier on the bare face is 1.07 eV. Made ten times faster both ways, it raises the growth a few cycles later from 0.057 to 0.15, the most of 26 tried that pile up no residue. Over the last 20 of 200 more cycles the mean growth is 0.15 with that haste, and 0.057 without."}}, "RPBE": {"outcomes": {"50 to 125 °C": "no growth of Ru", "150 to 200 °C": "no growth of Ru, with solid C favoured", "225 to 650 °C": "no growth of Ru"}, "°C": [100, 150, 200, 250, 300, 350, 400], "Ru in a cycle": [0, 0, 0, 0, 0, 0, 0], "Ru from the precursor alone, with no sink for its carbon": [0, 0, 0, 0, 0, 0, 0], "Ru from the precursor alone, if its residues can form solids, and its carbon graphite, with no barrier": [0, 0, 0, 0, 0, 0, 0], "C left in broken ligands by its first dose": [3.2, 3.2, 2.6, 2.3, 1.2, 0.72, 0.45], "at_400_°C_where_the_cycles_give_no_growth": {"left_on_each_nm2": {"I*": 4.4, "C*": 1.0}, "most_limiting_step": "CH3* + H* → CH4*, in the dose and purge of H2. Its barrier on the bare face is 0.96 eV. Made ten times faster both ways, it raises the growth a few cycles later from 0.0022 to 0.0054, the most of 35 tried that pile up no residue. Over the last 20 of 200 more cycles the mean growth is 0.0069 with that haste, and 0.0021 without."}}, "rev-vdW-DF2, if every adsorbate crowds every other": {"50 °C": "no growth of Ru", "75 to 225 °C": "no growth of Ru, with solid C favoured", "250 to 525 °C": "no growth of Ru", "550 to 650 °C": "self-limited growth"}, "rev-vdW-DF2, if a metal atom can join or leave the film with one halogen, as at a kink": {"50 °C": "no growth of Ru", "75 to 150 °C": "no growth of Ru, with solid C favoured", "175 to 650 °C": "self-limited growth, with solid C favoured"}}, "one_simulated_cycle": {"about": "Cycle 3 of rev-vdW-DF2's simulation at 300 °C, on each nm². Only the largest amounts are given.", "doses": [{"dose": "Ru(Me-amd)2(CO)2", "gases_given_off_less_taken_up": {"H2(g)": 7.3, "HCN(g)": 5.1, "CO(g)": 2.5, "Ru(Me-amd)2(CO)2(g)": -1.3, "C2H2(g)": 0.013}, "left_after_its_purge": {"I*": 6.9, "CH*": 2.9, "CHC*": 2.7, "C2*": 2.3}}, {"dose": "HI", "gases_given_off_less_taken_up": {"HI(g)": -12, "I2(g)": 6.2, "H2(g)": 6.1, "C2H2(g)": 0.022, "I(g)": 0.0088}, "left_after_its_purge": {"I*": 6.9, "CH*": 3.0, "CHC*": 2.8, "C2*": 2.1}}, {"dose": "H2", "gases_given_off_less_taken_up": {"H2(g)": -5.4, "CH4(g)": 2.1, "C2H4(g)": 1.5}, "left_after_its_purge": {"I*": 6.9, "C2*": 1.5, "CHC*": 1.4, "C*": 1.1, "CH*": 0.96}}]}, "simulated_window_up_to_400_°C": {"rev-vdW-DF2": "none", "r²SCAN+rVV10": "300 to 400 °C", "optB88-vdW": "none", "RPBE": "none", "agreement": "The functionals disagree on whether there is one.", "rev-vdW-DF2, if every adsorbate crowds every other": "none", "rev-vdW-DF2, if a metal atom can join or leave the film with one halogen, as at a kink": "none", "what the precursor's own deposition leaves of each window if its carbon can also become graphite with no barrier": {"r²SCAN+rVV10": "none"}, "self-limited growth, without the window's other conditions": {"rev-vdW-DF2": "175 to 400 °C", "r²SCAN+rVV10": "200 to 400 °C", "optB88-vdW": "175 to 400 °C", "RPBE": "none"}}}